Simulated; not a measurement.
{"formula": "Mg2C3", "space_group": "Pnnm", "property": "large polarons", "method": {"name": "r²SCAN, by Fröhlich's model and Feynman's solution of it, from the band masses, the Born charges and the vibrations at Γ", "program": "dft", "known_error": "In our tests on six simple semiconductors and halides, the electrons' coupling lay within 20% of the value that follows from measurements in five (listed by Devreese, arXiv:cond-mat/0004497) and was half of it in CuCl (whose measured phonon we took from memory), and holes, edges of d or f bands and compounds of Pb, Bi or Po weren't tested."}, "notes": ["Masses are in electron masses, at the polar phonons' energy from each band edge, and α is the Fröhlich coupling. The model leaves out short-range forces, which can trap a carrier whatever its α.", "Here k is in the reciprocal vectors of the cell that is given.", "The remaining notes are on the crystal's structure and ground state.", "The gap in r²SCAN is typically 20 to 30% too narrow, by our tests."], "structure": {"cell": {"a": 5.263, "b": 6.401, "c": 3.718}, "sites": [["Mg", "4g", 0.3917, 0.209, 0], ["C", "2a", 0, 0, 0], ["C", "4g", 0.207, 0.8827, 0]], "relaxed_in": "r²SCAN", "starting_structure": "a calculated one from the Materials Project"}, "values": {"electron_frohlich_coupling": 1.11, "electron_polaron_binding_meV": 84, "electron_polaron_mass_m_e": 0.71, "hole_frohlich_coupling": 1.83, "hole_polaron_binding_meV": 141, "hole_polaron_mass_m_e": 2.2, "mean_longitudinal_polar_phonon_meV": 75}, "ground_state": {"method": "r²SCAN", "program": "dft", "energy_above_hull_meV_per_atom": 59, "magnetic_order": "none"}, "notes_on_the_results": {"notes": ["ε∞ is 5.15 and ε₀ is 10.2, and 1/ε∞ − 1/ε₀, as a mean over directions, is 0.0978. The longitudinal polar modes that screen most lie between 63 and 224 meV. One mean stands for them only roughly.", "Electrons, at a point near k = (0, 0, 0.48): the conductivity mass is 0.58, and α uses ⟨√m⟩² = 0.65, over 2 bands. Summed over the polar modes, α is 1.11, and with a mean phonon of 75 meV the length √(ħ/2mω) is 8.9 Å. The polaron is bound by 83.8 meV, and its mass is 0.71. By direction and band, the masses run from about 0.30 to 1.1 or more, so one mass stands for them only roughly.", "Holes, at Γ: the conductivity mass is 1.3, and α uses ⟨√m⟩² = 1.9. Summed over the polar modes, α is 1.83, and with a mean phonon of 75 meV the length √(ħ/2mω) is 5.2 Å. That is only a few atomic spacings, so the model's values are rough. The polaron is bound by 141 meV, and its mass is 2.2. With the band's anisotropy, the coupling adds to the polaron's mass, to first order, as α = 2.74 would in a round band. By direction and band, the masses run from about 0.57 to 25 or more, so one mass stands for them only roughly. Many carriers would lie further from the edge than the band was followed, so the conductivity mass and the polaron's mass are rough.", "Each band within 0.12 eV of an edge is calculated out to 0.4 Å⁻¹ from it, and interpolated smoothly between the calculated directions. The conductivity mass is from the carriers' mean squared speed in those bands, by Boltzmann's weights. Their kT is set to two fifths of the phonons' energy, so that a parabolic band's current would be carried at that energy.", "For the coupling and the range of masses, a band is taken as a parabola in each direction, which understates α and the polaron's mass where it flattens further out. Where it doesn't reach the phonons' energy, the parabola is fitted where it comes nearest to that, and is rough. In the coupling, a split-off band counts by its Boltzmann factor at 300 K, or is left out if it's over 0.04 eV away and flat in some direction. A polaron's mass is the conductivity mass times the factor that Feynman's whole solution gives for the ellipsoid that best fits its band."]}, "run_times": {"this_property": ["r²SCAN DFPT Γ-point phonons, permittivity and Born charges with their ground state (10 atoms, 120 k-points, 480-point k-mesh for the field's response in a reduced basis): 2.4 min on 16 vCPUs (Intel Xeon).", "r²SCAN single point with band energies, 4 runs (10 atoms, 72 k-points): from 4 s (bands at 1 k-point) to 35 s (bands at 169 k-points) on 4 vCPUs (Intel Xeon), summing to 58 s.", "Together these used 42 vCPU-minutes."]}}